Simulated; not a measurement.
{"formula": "NH4MgPO4·6H2O", "space_group": "Pmn2_1", "property": "refractive index and optical absorption", "method": {"name": "r²SCAN+rVV10 by independent particles, moved to HSE06's gap, without excitons, local fields, phonons or spin–orbit coupling", "program": "dft", "known_error": "In our tests on three crystals of molecules or rare-gas atoms the refractive index was 6 to 9% too high, partly because their relaxed cells are denser than the measured ones."}, "notes": ["The onsets rest on HSE06's gap, which is too narrow in such crystals, and leave out excitons, which lower a real edge and so take back much of that error, or reverse it. In our two tests, that gap lay 0.3 and 0.4 eV above the measured edge of absorption.", "The remaining notes are on the crystal's structure and ground state.", "In a crystal of molecules, the gap in r²SCAN+rVV10 was typically 35 to 45% narrower than by G₀W₀ in our tests."], "values": {"refractive_index_at_long_wavelengths": 1.49, "electronic_permittivity": 2.22, "refractive_index_at_589_nm": 1.5, "birefringence_at_long_wavelengths": 0.008, "birefringence_at_589_nm": 0.008, "abbe_number": 85, "onset_of_direct_absorption_at_1_per_μm_eV": 7.98, "onset_above_band_gap_eV": 1.26, "onset_of_direct_absorption_at_10_per_μm_eV": 8.43, "direct_absorption_at_589_nm_per_μm": 0, "efficiency_of_an_ideal_solar_cell_0.5_μm_thick_by_direct_absorption_percent": 0.0}, "measured": ["Measured: refractive index 1.496 (struvite, at 589 nm, anisotropic crystal).", "Measured: refractive index 1.496 (struvite, at 589 nm, single value).", "Measured: size of the birefringence 0.009 (struvite, single crystal, at 589 nm)."], "structure": {"cell": {"a": 6.902, "b": 6.049, "c": 11.128}, "sites": [["N", "2a", 0, 0.1217, 0.0003], ["H", "2a", 0, 0.1449, 0.0915], ["H", "2a", 0, 0.2709, 0.9529], ["H", "2a", 0, 0.678, 0.3959], ["H", "2a", 0, 0.7769, 0.5278], ["H", "4b", 0.1205, 0.0275, 0.9803], ["H", "4b", 0.1169, 0.5084, 0.2412], ["H", "4b", 0.1808, 0.877, 0.7166], ["H", "4b", 0.1798, 0.6673, 0.9331], ["H", "4b", 0.202, 0.2953, 0.5544], ["H", "4b", 0.2512, 0.1245, 0.7298], ["Mg", "2a", 0, 0.1289, 0.3613], ["P", "2a", 0, 0.499, 0.733], ["O", "2a", 0, 0.4469, 0.2819], ["O", "2a", 0, 0.5198, 0.8714], ["O", "2a", 0, 0.7314, 0.6752], ["O", "2a", 0, 0.8163, 0.4412], ["O", "4b", 0.1839, 0.3755, 0.6918], ["O", "4b", 0.2062, 0.0304, 0.2411], ["O", "4b", 0.2224, 0.235, 0.4718]], "relaxed_in": "r²SCAN+rVV10", "starting_structure": "a measured one from the Crystallography Open Database"}, "ground_state": {"method": "r²SCAN+rVV10", "program": "dft", "energy_above_hull_meV_per_atom": 0, "magnetic_order": "none"}, "notes_on_the_results": {"notes": ["Every transition is moved up by 1.31 eV, which makes the least direct gap 6.76 eV, as in HSE06. The band gap in HSE06 is 6.72 eV, and without phonons nothing is absorbed between the two.", "The transition across r²SCAN+rVV10's least direct gap, at Γ, is forbidden or nearly so: its Kane energy 2|p|²/m is under 0.01 eV. The first transition at that point whose mean Kane energy is 1 eV or more lies 1.34 eV higher.", "Direct absorption that is under 1 per μm, but can still matter in a thick piece, begins at the least direct gap of 6.76 eV.", "The polarisations' onsets lie close together: their spread, from where one reaches 1 per μm to where all do, is 0.07 eV.", "Up to 14 eV, the mean ε₂, smoothed by 0.1 eV, has a peak of 2.0 at 11.5 eV."]}, "run_times": {"this_property": ["HSE06 single point with band energies (58 atoms, 18 k-points, bands at 7 k-points): 32 s on 16 vCPUs (AMD EPYC).", "r²SCAN+rVV10 single point with independent-particle optics (58 atoms, 36 k-points, 18-point k-mesh for the optics, 220 bands, k·p interpolation between the k-points): 36 s on 16 vCPUs (AMD EPYC).", "r²SCAN+rVV10 single point with independent-particle optics (58 atoms, 36 k-points, 1 k-point for the optics, 88 empty bands): 22 s on 16 vCPUs (AMD EPYC).", "Together these used 24 vCPU-minutes."]}}